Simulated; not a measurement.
{"formula": "LuGaO3", "space_group": "P6_3/mmc", "property": "band gap under pressure", "method": {"name": "r²SCAN, from cells of slightly less and more volume with the shape and atoms relaxed, at 0 K", "program": "dft", "known_error": "In our tests of r²SCAN on nine mostly stiff crystals without moments, the gap's dE/d ln V was on average 1.0 eV from the measured one and its dE/dP 7 meV per GPa, though a soft crystal's error per GPa can be many times that."}, "notes": ["The remaining notes are on the crystal's structure and ground state.", "Another structure of this formula, one from the Materials Project in space group P6_3cm, lies 23 meV per atom below the crystal.", "The gap in r²SCAN is typically 20 to 30% too narrow, by our tests."], "values": {"gap_slope_with_pressure_meV_per_GPa": 28.5, "gap_slope_with_log_volume_eV": -5.46, "least_direct_gap_slope_with_log_volume_eV": -5.7, "hydrostatic_bulk_modulus_GPa": 192}, "structure": {"cell": {"a": 3.432, "c": 11.675}, "sites": [["Lu", "2a", 0, 0, 0], ["Ga", "2c", "1/3", "2/3", 0.25], ["O", "2b", 0, 0, 0.25], ["O", "4f", "1/3", "2/3", 0.087]], "relaxed_in": "r²SCAN", "starting_structure": "a calculated one from the Alexandria database"}, "ground_state": {"method": "r²SCAN", "program": "dft", "energy_above_hull_meV_per_atom": 36, "band_gap_eV": 3.01, "magnetic_order": "none"}, "notes_on_the_results": {"notes": ["With 2% less and more volume (steps of 0.02 in ln V), and the shape and atoms relaxed, the pressure changes by +4.00 and −3.67 GPa, which is a bulk modulus of 192 GPa. Each 1% of volume changes a by 0.36% and c by 0.28%.", "The r²SCAN gap changes by +108 meV when squeezed and by −110 meV when stretched, so dE/d ln V is −5.46 eV and dE/dP is 28.5 meV per GPa.", "The least direct gap changes by +112 meV when squeezed and by −116 meV when stretched, so its dE/d ln V is −5.70 eV and its dE/dP is 29.8 meV per GPa."]}, "run_times": {"this_property": ["r²SCAN relaxation in a fixed cell, 5 runs (10 atoms, 484 k-points): from 6 s (1 step) to 8 s (2 steps) on 16 vCPUs (AMD EPYC), summing to 36 s.", "r²SCAN single point with band energies, 3 runs (10 atoms, 98 k-points, bands at 46 k-points): 8 to 9 s each on 4 vCPUs (AMD EPYC), summing to 25 s.", "Together these used 11 vCPU-minutes."]}}